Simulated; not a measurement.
{"formula": "BaCu4TiO(PO4)4", "space_group": "P42_12", "property": "lattice thermal conductivity", "of": {"temperature_K": 600}, "method": {"name": "the phonons' Boltzmann equation with three-phonon, four-phonon and isotope scattering but none by spins, and wave-like tunnelling between branches, on forces from r²SCAN", "program": "The DFT code, phono3py 4.13 and FourPhonon 1.3, with our own scripts for the force constants", "known_error": "In our test of r²SCAN near 300 K on 44 crystals that are bonded in three dimensions, it lay typically 13% above single crystals' measured values and 50% above polycrystals', and one in ten was off by a factor of 2. None of those was a metal or a magnet, or held hydrogen."}, "notes": ["The conductivity is a mean over directions, for the perfect lattice as it is at 0 K, whether or not that survives to this temperature.", "The force constants were fitted to the forces in 36 randomly displaced supercells, with Born charges found by perturbation theory with PBEsol+U, on the crystal as relaxed in that, with a U of 7 eV on Cu.", "The forces are those of the antiferromagnetic state that was calculated, at 0 K. Heat that the spins carry is left out, and so is their scattering of phonons. That scattering would lower the lattice's part, above all where the spins are disordered. In our test at 300 K, MnF₂, MnO and MnTe, and NiO and Fe₂O₃ with a U, came out at 0.7 to 1.4 times their measured conductivities, but Cr₂O₃ at 3.4 times.", "The strongest bonds set the cubic forces' share, which says little of a loosely held atom.", "The carriers' medians are weighted by the heat that each mode carries, and that of the free path needn't be the product of the other two. These medians follow whichever modes still carry the heat, so more scattering can raise them.", "Branches are counted from the lowest at each wavevector.", "The phonons' mesh has 125 wavevectors, and a listed mode's share of the heat is that of all its equivalent wavevectors together. The modes nearest Γ also stand for the longer waves that the mesh misses, so their shares, and those of the lowest frequencies, depend on the mesh. The four-phonon rates are sampled at random, so the lifetime and share of a mode that is scattered mostly that way can be far off.", "Tunnelling between branches is in the conductivity, and is left out of the shares of the heat and of the medians.", "An element's sites are numbered in the order in which the structure lists them.", "The heat capacity and the diffusivity too are the vibrations' alone.", "Wavevectors q are in the reciprocal axes of the conventional cell.", "The remaining notes are on the crystal's structure and ground state.", "r²SCAN can choose the wrong magnetic order, or give one to a crystal that really has none."], "caution": "The crystal's structure or ground state is in some doubt; see the notes after the results.", "values": {"conductivity_W_per_m_K": 1.7, "conductivity_by_axis_W_per_m_K": {"a": 2.0, "b": 2.0, "c": 1.2}, "isotopically_pure_conductivity_W_per_m_K": 1.8, "conductivity_in_100_nm_grains_W_per_m_K": 1.6, "conductivity_by_axis_within_one_100_nm_grain_W_per_m_K": {"a": 1.9, "b": 1.9, "c": 1.1}, "frequency_below_which_heat_is_carried_in_100_nm_grains_cm-1": {"50%": 56, "90%": 312}, "percent_of_heat_by_the_lowest_three_branches_in_100_nm_grains": 52, "lattice_thermal_diffusivity_mm2_per_s": 0.59, "isochoric_heat_capacity_MJ_per_m3_K": 2.97, "heat_carriers": {"median_free_path_nm": 7.9, "median_speed_km_per_s": 2.3, "median_lifetime_ps": 3.6, "percent_of_heat_capacity_that_carries_half_the_heat": 0.67}, "frequency_below_which_heat_is_carried_cm-1": {"50%": 52, "90%": 281}, "percent_of_heat_by_frequency_cm-1": {"0 to 100": 70, "100 to 200": 13, "200 to 300": 8, "300 to 400": 2, "400 to 500": 2, "500 to 600": 1, "over 600": 4}, "percent_of_heat_by_branch": {"1": 21, "2": 23, "3": 14, "4": 2, "5": 1, "6": 2, "7 to 162": 37}, "modes_that_carry_the_most_heat": [{"branch": 2, "at": "q = (1/5, 0, 1/5)", "equivalent_wavevectors": 8, "frequency_cm-1": 35, "speed_km_per_s": 2.6, "lifetime_ps": 9.6, "percent_of_heat": 4.8}, {"branch": 3, "at": "q = (1/5, 0, 0)", "equivalent_wavevectors": 4, "frequency_cm-1": 41, "speed_km_per_s": 4.7, "lifetime_ps": 6.4, "percent_of_heat": 4.7}, {"branch": 2, "at": "q = (1/5, 0, 0)", "equivalent_wavevectors": 4, "frequency_cm-1": 23, "speed_km_per_s": 3.0, "lifetime_ps": 15, "percent_of_heat": 4.6}, {"branch": 3, "at": "q = (0, 0, 1/5)", "equivalent_wavevectors": 2, "frequency_cm-1": 47, "speed_km_per_s": 4.8, "lifetime_ps": 8.2, "percent_of_heat": 4.4}, {"branch": 2, "at": "q = (1/5, 1/5, 0)", "equivalent_wavevectors": 4, "frequency_cm-1": 38, "speed_km_per_s": 3.1, "lifetime_ps": 15, "percent_of_heat": 4.1}, {"branch": 1, "at": "q = (1/5, 0, 0)", "equivalent_wavevectors": 4, "frequency_cm-1": 17, "speed_km_per_s": 2.7, "lifetime_ps": 16, "percent_of_heat": 3.9}, {"branch": 1, "at": "q = (1/5, 0, 1/5)", "equivalent_wavevectors": 8, "frequency_cm-1": 32, "speed_km_per_s": 2.6, "lifetime_ps": 7.2, "percent_of_heat": 3.5}, {"branch": 1, "at": "q = (1/5, 1/5, 1/5)", "equivalent_wavevectors": 8, "frequency_cm-1": 39, "speed_km_per_s": 2.6, "lifetime_ps": 7.6, "percent_of_heat": 3.3}], "heat_capacity_weighted_anharmonic_linewidth_percent_of_frequency": 3.4, "cubic_forces_at_classical_thermal_displacements_percent_of_harmonic": 20, "four_phonon_percent_of_heat_carrying_phonons_scattering": 18, "tunnelling_percent_of_conductivity": 44}, "structure": {"cell": {"a": 9.604, "c": 7.147}, "sites": [["Ba", "2a", 0, 0, 0], ["Cu", "8g", 0.0133, 0.2684, 0.4033], ["Ti", "2c", 0, 0.5, 0.9801], ["P", "8g", 0.1912, 0.7201, 0.7389], ["O", "2c", 0, 0.5, 0.2175], ["O", "8g", 0.1091, 0.6645, 0.9065], ["O", "8g", 0.123, 0.8379, 0.2698], ["O", "8g", 0.1346, 0.6512, 0.5545], ["O", "8g", 0.1543, 0.182, 0.2463]], "relaxed_in": "r²SCAN", "starting_structure": "a measured one from the Crystallography Open Database"}, "ground_state": {"method": "r²SCAN", "program": "dft", "energy_above_hull_meV_per_atom": 0, "magnetic_order": "antiferromagnetic"}, "notes_on_the_results": {"notes": ["The conductivity would be 13% higher without four-phonon scattering, and unchanged in the relaxation-time approximation.", "Our own correction for the longest sound waves, which phono3py's mesh samples poorly, gives 9% of the conductivity.", "The grains' walls are taken to scatter every phonon. The conductivity in grains includes 0.77 W/(m K) of tunnelling, which was calculated again with the walls' scattering added to the modes' widths. The values by axis within one grain include tunnelling.", "Tunnelling isn't calculated again for the mean values without four-phonon scattering and with one isotope of each element, but is held at 0.77 W/(m K).", "By the fitted force constants, the lowest optical mode at Γ is 51 cm⁻¹, moving the atoms mostly perpendicular to c, with 57% of its kinetic energy on O (32% on O2 and 12% on O5), 21% on P and 21% on Cu; and the lowest mode of the waves that double the cell, at Z, is 43 cm⁻¹, moving the atoms mostly perpendicular to c, with 42% of its kinetic energy on Cu, 31% on O and 13% on P. A mode can be low because its atoms are heavy, so these shares needn't show which atom is held most loosely.", "A separate calculation of its harmonic spectrum, by frozen waves, found no imaginary mode at its own wavevectors.", "The remaining notes are on the crystal's structure and ground state.", "Without a U, the gap in r²SCAN of a compound with moments on an open d shell can be several times too narrow."]}, "run_times": {"this_property": ["Drawing of randomly displaced supercells: 5 s on 4 vCPUs (AMD EPYC).", "r²SCAN single point, 40 runs (spin-polarised): from 59 s (162 atoms, 4 k-points) to 6.2 min (270 atoms, 2×2×2 k-mesh) on 16 vCPUs (AMD EPYC), summing to 99 min.", "PBEsol+U single point, 2 runs (54 atoms, 16 k-points, spin-polarised): 52 to 56 s each on 4 vCPUs (AMD EPYC).", "PBEsol+U single point (54 atoms, 72 k-points, spin-polarised): 69 s on 16 vCPUs (AMD EPYC).", "PBEsol+U search for the lowest filling of the orbitals (54 atoms, 4 k-points, spin-polarised, light settings): 75 s on 4 vCPUs (AMD EPYC).", "PBEsol+U relaxation (54 atoms, 16 k-points, spin-polarised, 7 steps): 46 s on 16 vCPUs (AMD EPYC).", "PBEsol+U single point with band energies, 2 runs (54 atoms, 72 k-points, spin-polarised): 76 s (bands at 29 k-points) and 2.0 min (bands at 41 k-points) on 16 vCPUs (AMD EPYC).", "PBEsol+U DFPT permittivity and Born charges with their ground state (54 atoms, 24 k-points, further k-points of its own for the field's response, spin-polarised): 2.7 min on 16 vCPUs (AMD EPYC).", "phono3py and FourPhonon, phonon Boltzmann transport with three-phonon scattering and randomly sampled four-phonon processes, after a fit of force constants to given forces (54 atoms, 125 three-phonon q-points): 12 min on 16 vCPUs (AMD EPYC).", "Together these used 32 vCPU-hours."]}}